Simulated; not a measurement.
{"formula": "CuF2", "space_group": "P2_1/c", "property": "relaxed structure and ground state", "method": {"name": "revPBE", "program": "dft", "in_general": "The crystal is relaxed with density functional theory in a plane-wave PAW code, using revPBE, a GGA functional, with spin. DFT starts from a learned potential's guess (PET-MAD or PET-OMat) where that lies near the starting structure, and from the starting structure too where the guess goes far. A few collinear magnetic orders are tried wherever a moment survives, and the relaxation keeps the starting symmetry unless such an order lowers it. All this is at 0 K, for perfectly ordered crystals, without zero-point energy, spin–orbit coupling, a Hubbard U or long-range dispersion forces."}, "structure": {"cell": {"a": 3.672, "b": 4.662, "c": 5.389, "beta": 117.84}, "sites": [["Cu", "2a", 0, 0, 0], ["F", "4e", 0.2165, 0.206, 0.7865]], "relaxed_in": "revPBE", "starting_structure": "a measured one from the Crystallography Open Database", "before_relaxation": {"space_group": "P2_1/c", "cell": {"a": 3.309, "b": 4.569, "c": 5.362, "beta": 121.11}, "sites": [["Cu", "2a", 0, 0, 0], ["F", "4e", 0.2558, 0.2032, 0.7951]]}}, "values": {"volume_Å3_per_atom": 13.59, "density_g_per_cm3": 4.13, "formation_energy_eV_per_atom": -1.433, "band_gap_eV": 0.93, "least_direct_gap_eV": 1.03, "magnetic_order": "antiferromagnetic", "net_spin_moment_μB_per_formula_unit": 0.0, "largest_atomic_spin_moment_μB": 0.63}, "measured": ["Measured at an unlisted temperature: a = 3.309 Å, b = 4.569 Å, c = 5.362 Å and β = 121.11° (Fischer et al., Journal of Physics and Chemistry of Solids 35, 1683, 1974; COD 1533167). The relaxed volume is 17.5% larger. In the measured cell, the relaxed fractional coordinates put every atom within 0.12 Å of its measured place."], "notes_on_the_results": {"notes": ["Relaxed CuF₂: space group P2_1/c, 6 atoms in the primitive cell, 13.59 Å³ per atom, 4.13 g/cm³", "Neighbours: Cu has 6 F (2 at 1.93, 2 at 1.94 and 2 at 2.73 Å) [CuF₄ square]. F has 3 Cu (1 at 1.93, 1 at 1.94 and 1 at 2.73 Å, the nearest two 134° apart). The shortest Cu–Cu distance is 3.56 Å.", "The strongest bonds, judged by their lengths, form layers, and the shortest contact between those is Cu–F at 2.73 Å.", "Formation energy: −1.433 eV per atom, from fcc Cu (space group Fm-3m) and F₂ molecules.", "Magnetism: antiferromagnetic, with no net moment. Spins are opposed in all of the Cu–Cu pairs at 3.56 Å and in all at 3.67 Å. The spins form alternating (1 0 −2) layers, 2.6 Å apart. The moments within atomic spheres, whose radii are about 0.4 of each atom's shortest bond and so grow with it, are Cu ±0.63 μB.", "This is the lowest state found from 16 collinear starts. On the structure relaxed from parallel spins, rougher runs with fewer k-points give the states these energies in meV per Cu, by the share of Cu–Cu pairs that are opposed: this order (all at 3.54 Å, all at 3.63 Å and none at 4.59 Å), −44; all at 3.54 Å, none at 3.63 Å and none at 4.59 Å, −40; half at 3.54 Å, none at 3.63 Å and none at 4.59 Å, −26; half at 3.54 Å, none at 3.63 Å and all at 4.59 Å, −25; parallel, 0. With each relaxed and with the full k-points, this state lies 51 meV per Cu below parallel spins. The list leaves out further states, from −23 up.", "Band gap (revPBE): 0.93 eV, indirect. The least direct gap is 1.03 eV. That is in the zone of the magnetic cell, which is twice as large as the crystal's primitive cell and folds its bands."]}, "run_times": {"this_calculation": ["revPBE single point, 23 runs: from 4 s (6 atoms, 126 k-points, spin-polarised) to 9 s (12 atoms, 135 k-points, spin-polarised, light settings) on 4 vCPUs (AMD EPYC), summing to 2.5 min.", "revPBE relaxation, 4 runs (spin-polarised): from 5 s (6 atoms, 490 k-points, 2 steps) to 18 s (6 atoms, 528 k-points, 9 steps) on 16 vCPUs, summing to 44 s.", "revPBE relaxation (6 atoms, 224 k-points, spin-polarised, 2 steps): 13 s on 4 vCPUs (AMD EPYC).", "revPBE single point with band energies, 2 runs (12 atoms, 240 k-points, spin-polarised): 7 s (bands at 39 k-points) and 17 s (bands at 225 k-points) on 16 vCPUs.", "Together these used 29 vCPU-minutes."]}}